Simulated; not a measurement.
{"formula": "NiMnO2(OH)", "space_group": "Cmc2_1", "property": "magnetic ground state among collinear orders", "method": {"name": "r²SCAN+U (U = 2.4 eV on Ni and 1.7 eV on Mn)", "program": "dft", "known_error": "On oxides and halides with a U in our tests, it told rightly whether a magnet has a net moment or is an antiferromagnet in 158 of 184, missed measured ordered moments by 0.3 μB on average, and gave an order to 10 of 11 that really have none. Its competing phases and elements may have used one too. Put on one zero, their energies agreed within 0.13 meV per atom in nine of ten, but about one magnetic run in fifty ended in another state."}, "notes": ["The moments are spins alone, and a site's is that within a sphere whose radius is about 0.4 of its atom's shortest bond.", "A label such as O1 counts that element's sites, in the structure's order.", "In our tests on oxides, the gap in r²SCAN with a U missed measured ones by 0.5 eV on average, and was about as often too wide as too narrow."], "caution": "Some of these results are doubtful; see the notes after them.", "values": {"magnetic_order": "antiferromagnetic", "kind_of_order_is_decided_in_this_method": true, "net_moment_μB_per_formula_unit": 0.0, "site_moments_μB": {"Ni": [1.68, -1.68], "Mn": [3.3, -3.3], "O1": [0.07, -0.07], "O2": [0.05, -0.05]}, "list_of_orders": [{"order": "the ground state's order (spins opposed in none of the Ni–Ni pairs at 2.64 Å, all at 2.88 Å, half of the Mn–Ni pairs at 3.40 Å, all of the Ni–Ni pairs at 3.91 Å and none of the Mn–Ni pairs at 4.67 Å)", "energy_meV_per_magnetic_atom": -42}, {"order": "spins opposed in none of the Ni–Ni pairs at 2.64 Å, all at 2.88 Å, half of the Mn–Ni pairs at 3.40 Å, all of the Ni–Ni pairs at 3.91 Å and all of the Mn–Ni pairs at 4.67 Å", "energy_meV_per_magnetic_atom": -42}, {"order": "spins opposed in half of the Ni–Ni pairs at 2.64 Å, all at 2.88 Å, half of the Mn–Ni pairs at 3.40 Å, half of the Ni–Ni pairs at 3.91 Å and 1/4 of the Mn–Ni pairs at 4.67 Å", "energy_meV_per_magnetic_atom": -35}, {"order": "spins opposed in all of the Ni–Ni pairs at 2.64 Å, none at 2.88 Å, all of the Mn–Ni pairs at 3.40 Å, all of the Ni–Ni pairs at 3.91 Å and half of the Mn–Ni pairs at 4.67 Å", "energy_meV_per_magnetic_atom": -29}, {"order": "Mn opposed to Ni (spins opposed in none of the Ni–Ni pairs at 2.64 Å, none at 2.88 Å, all of the Mn–Ni pairs at 3.40 Å, none of the Ni–Ni pairs at 3.91 Å and all of the Mn–Ni pairs at 4.67 Å)", "energy_meV_per_magnetic_atom": -21}, {"order": "parallel spins", "energy_meV_per_magnetic_atom": 0}]}, "structure": {"cell": {"a": 2.866, "b": 14.623, "c": 5.281}, "sites": [["Ni", "4a", 0, 0.0015, 0], ["Mn", "4a", 0, 0.3058, 0.2631], ["O", "4a", 0, 0.1059, 0.7443], ["O", "4a", 0, 0.2735, 0.8611], ["O", "4a", 0, 0.4481, 0.7519], ["H", "4a", 0, 0.38, 0.7771]], "relaxed_in": "r²SCAN+U (U = 2.4 eV on Ni and 1.7 eV on Mn)", "starting_structure": "a calculated one from the Materials Cloud three-dimensional crystals database, as copied in the data set Massive Atomic Diversity"}, "ground_state": {"method": "r²SCAN+U", "program": "dft", "energy_above_hull_meV_per_atom": 0}, "notes_on_the_results": {"notes": ["By their coarse meshes of k-points, the list's energies can be several meV off.", "Spins are parallel out to 2.64 Å, and opposed in all of the Mn–Mn pairs at 2.87 Å and in all of the Ni–Ni pairs at 2.87 Å.", "This is the lowest state found from 15 collinear starts. The list's distances and energies, per Ni or Mn atom, are from rougher runs with fewer k-points, on the structure relaxed from parallel spins. With the two compared states relaxed and with the full k-points, this state lies 44 meV per Ni or Mn atom below parallel spins. The list leaves out further states, from −28 up.", "In its magnetic order, a distortion shifts atoms by up to 0.01 Å, which is averaged out in the structure that is given.", "The electrons with a U may settle in several states, and this is the lowest that a search found in this cell."]}}